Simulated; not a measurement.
{"formula": "KNpVBr6", "space_group": "P-31c", "property": "magnetic ground state among collinear orders", "method": {"name": "r²SCAN+U+rVV10 (U = 1 eV on V)", "program": "dft", "known_error": "On oxides and halides with a U in our tests, it told rightly whether a magnet has a net moment or is an antiferromagnet in 158 of 184, missed measured ordered moments by 0.3 μB on average, and gave an order to 10 of 11 that really have none."}, "notes": ["The moments are spins alone, and a site's is that within a sphere whose radius is about 0.4 of its atom's shortest bond.", "The values with spin–orbit coupling rest on a further run, with no atom moved and the spins started along c. All the others leave it out. A small change in an actinide's spin doesn't show that the coupling matters little.", "A partly filled 5f shell has several states in r²SCAN, and a calculation can end in one that is up to 0.1 eV per atom above the lowest, with another gap and another ranking of the magnetic orders.", "The moments on neptunium are the spins alone, without the orbital moment, which opposes the spin and is usually as large or larger. The real moments on neptunium, and their order, may be quite different, or they may vanish.", "r²SCAN puts the filled 5f levels of neptunium too high and the empty ones too low, so the real gap may be much wider than r²SCAN's, as it was by 1.5 to 2 eV in our tests of three dioxides.", "With spin–orbit coupling a gap in r²SCAN+U+rVV10 is usually too narrow, so it needn't be nearer the real one than the gap without."], "caution": "Some of these results are doubtful; see the notes after them.", "values": {"magnetic_order": "antiferromagnetic", "kind_of_order_is_decided_in_this_method": true, "net_moment_μB_per_formula_unit": 0.0, "site_moments_μB": {"Np": [3.76, -3.76], "V": [2.59, -2.59]}, "with_spin_orbit": {"sizes_of_spin_moments_μB": {"Np": 3.63, "V": 2.59}}, "without_it_on_the_same_k_points": {"sizes_of_spin_moments_μB": {"Np": 3.76, "V": 2.59}}, "list_of_orders_from_another_structure_or_filling": [{"order": "spins opposed in 2/3 of the Np–V pairs at 4.17 Å and none at 6.78 Å", "energy_meV_per_magnetic_atom": -36}, {"order": "the ground state's order (spins opposed in 2/3 of the Np–V pairs at 4.17 Å and all at 6.78 Å)", "energy_meV_per_magnetic_atom": -35}, {"order": "spins opposed in 2/3 of the Np–V pairs at 4.17 Å and half at 6.78 Å", "energy_meV_per_magnetic_atom": -35}, {"order": "spins opposed in 1/3 of the Np–V pairs at 4.17 Å and half at 6.78 Å", "energy_meV_per_magnetic_atom": -34}, {"order": "Np opposed to V (spins opposed in all of the Np–V pairs at 4.17 Å and all at 6.78 Å)", "energy_meV_per_magnetic_atom": -10.8}, {"order": "parallel spins", "energy_meV_per_magnetic_atom": 0}]}, "structure": {"cell": {"a": 7.155, "c": 13.787}, "sites": [["K", "2b", 0, 0, 0], ["Np", "2c", "1/3", "2/3", 0.25], ["V", "2d", "2/3", "1/3", 0.25], ["Br", "12i", 0.0251, 0.3767, 0.6354]], "relaxed_in": "r²SCAN+U+rVV10 (U = 1 eV on V)", "starting_structure": "a calculated one from the Alexandria database"}, "ground_state": {"method": "r²SCAN+U+rVV10", "program": "dft", "energy_above_hull_meV_per_atom": 63}, "notes_on_the_results": {"notes": ["By their coarse meshes of k-points, the list's energies can be several meV off.", "Spins are opposed in 2/3 of the Np–V pairs at 4.13 Å. The spins form (102) layers 1.5 to 3.1 Å apart, two up and two down.", "This is the lowest state found from 18 collinear starts. The list's distances and energies, per Np or V atom, are from rougher runs with fewer k-points, on the structure to which parallel spins first relaxed. With the two compared states relaxed and with the full k-points, this state lies 4.2 meV per Np or V atom below parallel spins. The list leaves out further states, from −10.8 up.", "Parallel spins gain 37 meV per Np or V atom by a distortion that changes the crystal's symmetry, to which an opposed order led, and the comparison allows for that. Much of that gain may come from another filling of the f orbitals, and not from the atoms' moves.", "In its magnetic order, a distortion strains the crystal by up to 0.9% and shifts atoms by up to 0.04 Å, which is averaged out in the structure that is given.", "The list is from before parallel spins gained 37 meV per Np or V atom, so its differences hold much of that gain, and aren't couplings of the spins.", "The ground state's band edges weren't searched for again with spin–orbit coupling, so its gap with that may be too wide."]}}